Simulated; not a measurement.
{"formula": "SmRu3B2", "space_group": "P6/mmm", "property": "Bader charges", "method": {"name": "r²SCAN, with Bader's analysis of the density", "program": "our DFT code", "known_error": "In our tests on ten compounds of lanthanides with 4f in the core, our DFT code's charge on the lanthanide was 0.03 to 0.08 e higher than VASP's, and no other element's differed by more."}, "notes": ["A Bader charge is not an oxidation state: in a salt it's usually smaller, and in an alloy it also counts how the atoms share the space.", "Our own script averages the atoms' charges, and gives any maximum of the density on a bond between two like atoms of a non-metal or metalloid to those atoms.", "Electrons between the atoms, as in an electride, count as an atom's unless the density has a maximum there.", "The remaining notes are on the crystal's structure and ground state.", "Sm is calculated as trivalent, with its 4f electrons held in the core, so their moment and levels are left out. Its PAW file is pslibrary's, regenerated with an added f projector that was set by agreement with VASP."], "values": {"mean_charges_e": {"Sm": 1.5, "Ru": -0.29, "B": -0.31}, "mean_basin_volumes_Å3": {"Sm": 16.3, "Ru": 15.7, "B": 8.1}}, "structure": {"cell": {"a": 5.51, "c": 3.024}, "sites": [["Sm", "1a", 0, 0, 0], ["Ru", "3g", 0.5, 0, 0.5], ["B", "2c", "1/3", "2/3", 0]], "relaxed_in": "r²SCAN", "starting_structure": "a measured one from the Crystallography Open Database"}, "ground_state": {"method": "r²SCAN", "program": "our DFT code", "energy_above_hull_meV_per_atom": 22, "magnetic_order_without_4f_moments": "none"}, "run_times": {"this_property": ["Our DFT code, r²SCAN single point with Bader charges (6 atoms, 1,296 k-points): 31 s on 4 vCPUs (AMD EPYC)."]}}